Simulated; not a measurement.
{"formula": "Rb2CaThTe4", "space_group": "P2/m", "property": "spin–orbit splittings at the band edges", "method": {"name": "r²SCAN with spin–orbit coupling", "program": "dft", "known_error": "In our tests on 11 semiconductors with no atom heavier than tellurium, r²SCAN's split-off energies were typically 5% under the measured ones (in Carrier and Wei, arXiv:cond-mat/0403409), while its gaps are usually too narrow, and its spin splittings have had only one test against measurement (Sakano et al., arXiv:1205.3005)."}, "notes": ["The bands, and so the gap, were made self-consistent with spin–orbit coupling, with no atom moved.", "The crystal has an inversion, which with time reversal keeps every level twofold, so no band's spins are split.", "The remaining notes are on the crystal's structure and ground state.", "The gap in r²SCAN+rVV10 is typically 20 to 30% too narrow, by our tests.", "With spin–orbit coupling a gap in r²SCAN+rVV10 is usually too narrow, so it needn't be nearer the real one than the gap without."], "structure": {"cell": {"a": 7.947, "b": 4.639, "c": 8.827, "beta": 107.58}, "sites": [["Rb", "1a", 0, 0, 0], ["Rb", "1e", 0.5, 0.5, 0], ["Ca", "1f", 0, 0.5, 0.5], ["Th", "1g", 0.5, 0, 0.5], ["Te", "2m", 0.2425, 0, 0.7045], ["Te", "2n", 0.2695, 0.5, 0.2932]], "relaxed_in": "r²SCAN+rVV10", "starting_structure": "a calculated one from the Alexandria database"}, "values": {"r²SCAN_gap_without_the_coupling_eV": 1.72, "r²SCAN_gap_with_the_coupling_eV": 1.51, "valence_top_at": "Γ", "conduction_bottom_at": "Γ", "valence_spin_splitting_meV": 0, "valence_spin_splitting_coefficient_α_eV_Å": 0, "conduction_spin_splitting_meV": 0, "conduction_spin_splitting_coefficient_α_eV_Å": 0}, "ground_state": {"method": "r²SCAN+rVV10", "program": "dft", "energy_above_hull_meV_per_atom": 0, "magnetic_order": "none"}, "notes_on_the_results": {"notes": ["Without the coupling, the valence edge at Γ has three levels within 263 meV. With it, the second pair of levels there lies 164 meV lower than the first, and the third 758 meV lower. The closest fit to one threefold level has a split-off energy of 643 meV. That doesn't count as a value, since without the coupling another level lies 546 meV lower, and the coupling here may be strong enough to mingle the two.", "Without the coupling, the conduction edge isn't a threefold level that lies clear of the other bands, so it gets no split-off energy."]}, "run_times": {"this_property": ["r²SCAN single point, 2 runs (8 atoms): 9 s (32 k-points) and 23 s (140 k-points) on 4 vCPUs (Intel Xeon).", "r²SCAN single point with band energies (8 atoms, 32 k-points, bands at 88 k-points): 9 s on 16 vCPUs (Intel Xeon).", "r²SCAN single point with band energies (8 atoms, 32 k-points, bands at 11 k-points): 12 s on 4 vCPUs (Intel Xeon).", "r²SCAN+SOC single point with band energies (8 atoms, 32 k-points, with a search for the band edges over many further k-points): 20 s on 16 vCPUs (Intel Xeon).", "Together these used 11 vCPU-minutes."]}}